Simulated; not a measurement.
{"material": "amorphous La₀.₉Mg₀.₁O₁.₄₅ on 4H-SiC", "family": "amorphous insulators on GaN and silicon carbide", "design": {"channel": "4H-SiC", "host": "La", "guest": "Mg", "share": 0.1, "nitrogen": 0}, "what": "one periodic stack of partly crystallised La₀.₉Mg₀.₁O₁.₄₅ and 4H-SiC(0001), with two interfaces", "formula": "La32Mg4C120H24O64Si120", "method": "Quenched from the melt with the learned potential PET-MAD, and partly relaxed in r²SCAN with the channel's inner planes held. The barriers use this stack's line-up, HSE06 edges for the channel, and dielectric-dependent PBE0 edges for the vibrating glass. The channel is two mirrored halves, whose backs are capped with hydrogen and face each other across a gap.", "check_against_measurements": {"summary": "Barriers for holes were compared with 18 photoemission values from three groups, mostly of simple oxides on GaN. A change of insulator within one group's values was 0.63 eV off, against 1.03 eV for predicting no change, but among the metal oxides alone it was hardly better than predicting no change. Barriers for electrons failed the same check (1.6 eV off, no better than no change), and oxynitrides, the interface's own dipole and the other properties are unchecked.", "properties": {"barrier for holes": {"bar": "missed, with an error in a change of 0.63 eV, where 0.5 was allowed and predicting no change gives 1.03", "least_change_taken_as_resolved": "0.65 eV"}}, "failed": {"barrier for electrons": "an error in a change of 1.63 eV, against a bar of 0.50 and 1.60 for predicting no change"}}, "known_limit": "Against 12 measured cases on GaN and SiC, ten of this method's conduction edges were within about 0.8 eV, as often high as low. MgO's was about 3 eV too low, and that of an oxide of Al and Ti 1.5 eV too high. So a change in the barrier for electrons between insulators was no better than predicting none.", "caveats": ["By our own rule, a cell is partly crystallised if its cations' strongest Bragg peak is over half a perfect crystal's. Glassy ones have 0.15 to 0.4 of it, and some lie between.", "The hybrid's gaps of these glasses can miss those of real films by about 2 eV either way. Silica's is 9.9 eV against a measured 8.9 (Afanas'ev and Stesmans, 2000), and MgO's barriers on GaN are 2.3 eV for holes and 0.1 for electrons, against a measured 1.2 and 2.8 (Supardan and colleagues, 2019)."], "caution": "Some of these results are doubtful; see the notes after them.", "quench_ps": 13.8, "partly_crystallised": true, "strongest_bragg_peak_of_the_cations": 0.612, "barriers_ev": {"electrons": -0.254, "holes": 2.276}, "r2scan_gap_at_one_k_point_ev": 1.644, "largest_force_left_ev_angstrom": 0.073, "structure_from_learned_potential": {"lattice_angstrom": [[9.228, 5.328, 0.0], [-9.228, 5.328, 0.0], [0.0, 0.0, 45.995]], "sites_fractional": [["Si", 0.0031, 0.5055, 0.5961], ["Si", 0.1694, 0.8366, 0.5964], ["Si", 0.9953, 0.0018, 0.5966], ["Si", 0.1622, 0.3349, 0.5953], ["Si", 0.3328, 0.6661, 0.5946], ["Si", 0.3287, 0.1682, 0.5962], ["Si", 0.4968, 0.4994, 0.5958], ["Si", 0.6641, 0.8284, 0.5951], ["Si", 0.5058, 0.999, 0.5956], ["Si", 0.6664, 0.3331, 0.5976], ["Si", 0.8339, 0.6689, 0.5966], ["Si", 0.8335, 0.1702, 0.596], ["C", 0.168, 0.6702, 0.5819], ["C", 0.3366, 0.003, 0.5832], ["C", 0.163, 0.167, 0.5823], ["C", 0.3317, 0.499, 0.5816], ["C", 0.4999, 0.8317, 0.5814], ["C", 0.4992, 0.3332, 0.5832], ["C", 0.6658, 0.6639, 0.5819], ["C", 0.8295, 0.0002, 0.5825], ["C", 0.6675, 0.1692, 0.5824], ["C", 0.8327, 0.5007, 0.5833], ["C", 0.0011, 0.8361, 0.583], ["C", 0.9978, 0.3362, 0.5818], ["Si", 0.1666, 0.6673, 0.541], ["Si", 0.3338, 0.0006, 0.5415], ["Si", 0.1659, 0.1664, 0.5412], ["Si", 0.3331, 0.4997, 0.5409], ["Si", 0.5001, 0.8331, 0.5407], ["Si", 0.5001, 0.3332, 0.5415], ["Si", 0.6665, 0.666, 0.541], ["Si", 0.8327, 0.0002, 0.5413], ["Si", 0.667, 0.1675, 0.5412], ["Si", 0.8329, 0.4998, 0.5417], ["Si", 0.0002, 0.8338, 0.5416], ["Si", 0.9993, 0.3338, 0.541], ["C", 0.1667, 0.5, 0.5275], ["C", 0.3333, 0.8333, 0.5275], ["C", 0.1667, 1.0, 0.5275], ["C", 0.3333, 0.3333, 0.5275], ["C", 0.5, 0.6667, 0.5275], ["C", 0.5, 0.1667, 0.5275], ["C", 0.6667, 0.5, 0.5275], ["C", 0.8333, 0.8333, 0.5275], ["C", 0.6667, 1.0, 0.5275], ["C", 0.8333, 0.3333, 0.5275], ["C", 0.0, 0.6667, 0.5275], ["C", 0.0, 0.1667, 0.5275], ["Si", 0.1667, 0.5, 0.4863], ["Si", 0.3333, 0.8333, 0.4863], ["Si", 0.1667, 1.0, 0.4863], ["Si", 0.3333, 0.3333, 0.4863], ["Si", 0.5, 0.6667, 0.4863], ["Si", 0.5, 0.1667, 0.4863], ["Si", 0.6667, 0.5, 0.4863], ["Si", 0.8333, 0.8333, 0.4863], ["Si", 0.6667, 1.0, 0.4863], ["Si", 0.8333, 0.3333, 0.4863], ["Si", 0.0, 0.6667, 0.4863], ["Si", 0.0, 0.1667, 0.4863], ["C", 0.1667, 0.6667, 0.4726], ["C", 0.3333, 0.0, 0.4726], ["C", 0.1667, 0.1667, 0.4726], ["C", 0.3333, 0.5, 0.4726], ["C", 0.5, 0.8333, 0.4726], ["C", 0.5, 0.3333, 0.4726], ["C", 0.6667, 0.6667, 0.4726], ["C", 0.8333, 0.0, 0.4726], ["C", 0.6667, 0.1667, 0.4726], ["C", 0.8333, 0.5, 0.4726], ["C", 0.0, 0.8333, 0.4726], ["C", 0.0, 0.3333, 0.4726], ["Si", 0.1667, 0.6667, 0.4316], ["Si", 0.3333, 0.0, 0.4316], ["Si", 0.1667, 0.1667, 0.4316], ["Si", 0.3333, 0.5, 0.4316], ["Si", 0.5, 0.8333, 0.4316], ["Si", 0.5, 0.3333, 0.4316], ["Si", 0.6667, 0.6667, 0.4316], ["Si", 0.8333, 0.0, 0.4316], ["Si", 0.6667, 0.1667, 0.4316], ["Si", 0.8333, 0.5, 0.4316], ["Si", 0.0, 0.8333, 0.4316], ["Si", 0.0, 0.3333, 0.4316], ["C", 1.0, 0.5, 0.418], ["C", 0.1667, 0.8333, 0.418], ["C", 0.0, 0.0, 0.418], ["C", 0.1667, 0.3333, 0.418], ["C", 0.3333, 0.6667, 0.418], ["C", 0.3333, 0.1667, 0.418], ["C", 0.5, 0.5, 0.418], ["C", 0.6667, 0.8333, 0.418], ["C", 0.5, 1.0, 0.418], ["C", 0.6667, 0.3333, 0.418], ["C", 0.8333, 0.6667, 0.418], ["C", 0.8333, 0.1667, 0.418], ["Si", 1.0, 0.5, 0.3768], ["Si", 0.1667, 0.8333, 0.3768], ["Si", 0.0, 0.0, 0.3768], ["Si", 0.1667, 0.3333, 0.3768], ["Si", 0.3333, 0.6667, 0.3768], ["Si", 0.3333, 0.1667, 0.3768], ["Si", 0.5, 0.5, 0.3768], ["Si", 0.6667, 0.8333, 0.3768], ["Si", 0.5, 1.0, 0.3768], ["Si", 0.6667, 0.3333, 0.3768], ["Si", 0.8333, 0.6667, 0.3768], ["Si", 0.8333, 0.1667, 0.3768], ["C", 0.1667, 0.6667, 0.3631], ["C", 0.3333, 0.0, 0.3631], ["C", 0.1667, 0.1667, 0.3631], ["C", 0.3333, 0.5, 0.3631], ["C", 0.5, 0.8333, 0.3631], ["C", 0.5, 0.3333, 0.3631], ["C", 0.6667, 0.6667, 0.3631], ["C", 0.8333, 0.0, 0.3631], ["C", 0.6667, 0.1667, 0.3631], ["C", 0.8333, 0.5, 0.3631], ["C", 0.0, 0.8333, 0.3631], ["C", 0.0, 0.3333, 0.3631], ["H", 0.1667, 0.6667, 0.3399], ["H", 0.3333, 0.0, 0.3399], ["H", 0.1667, 0.1667, 0.3399], ["H", 0.3333, 0.5, 0.3399], ["H", 0.5, 0.8333, 0.3399], ["H", 0.5, 0.3333, 0.3399], ["H", 0.6667, 0.6667, 0.3399], ["H", 0.8333, 0.0, 0.3399], ["H", 0.6667, 0.1667, 0.3399], ["H", 0.8333, 0.5, 0.3399], ["H", 0.0, 0.8333, 0.3399], ["H", 0.0, 0.3333, 0.3399], ["Si", 0.9985, 0.4955, 0.9984], ["Si", 0.1672, 0.8371, 0.9999], ["Si", 0.0017, 0.0011, 0.9984], ["Si", 0.1698, 0.3346, 0.9976], ["Si", 0.3343, 0.6688, 0.9975], ["Si", 0.3389, 0.1718, 0.0005], ["Si", 0.5078, 0.5029, 0.0], ["Si", 0.6664, 0.8357, 0.9998], ["Si", 0.4969, 0.0019, 0.0009], ["Si", 0.6672, 0.3325, 0.0051], ["Si", 0.8355, 0.6666, 0.9991], ["Si", 0.8319, 0.165, 0.9994], ["C", 0.1657, 0.6659, 0.0122], ["C", 0.3321, 0.0021, 0.0146], ["C", 0.1682, 0.1683, 0.0128], ["C", 0.3366, 0.5019, 0.0122], ["C", 0.4986, 0.834, 0.0134], ["C", 0.5025, 0.3361, 0.0153], ["C", 0.6709, 0.6701, 0.0137], ["C", 0.8349, 0.0008, 0.0133], ["C", 0.6671, 0.1655, 0.0148], ["C", 0.8362, 0.5011, 0.0139], ["C", 0.9994, 0.8339, 0.0134], ["C", 0.0013, 0.3321, 0.0128], ["Si", 0.1666, 0.6663, 0.0538], ["Si", 0.3326, 0.0, 0.055], ["Si", 0.1664, 0.1669, 0.0541], ["Si", 0.3336, 0.5004, 0.0538], ["Si", 0.4992, 0.8328, 0.0544], ["Si", 0.5002, 0.3337, 0.0557], ["Si", 0.6676, 0.6677, 0.0545], ["Si", 0.834, 0.0002, 0.0543], ["Si", 0.6669, 0.1663, 0.0554], ["Si", 0.8341, 0.5004, 0.055], ["Si", 0.9997, 0.8337, 0.0544], ["Si", 0.0007, 0.3332, 0.054], ["C", 0.1667, 0.5, 0.0683], ["C", 0.3333, 0.8333, 0.0683], ["C", 0.1667, 1.0, 0.0683], ["C", 0.3333, 0.3333, 0.0683], ["C", 0.5, 0.6667, 0.0683], ["C", 0.5, 0.1667, 0.0683], ["C", 0.6667, 0.5, 0.0683], ["C", 0.8333, 0.8333, 0.0683], ["C", 0.6667, 1.0, 0.0683], ["C", 0.8333, 0.3333, 0.0683], ["C", 0.0, 0.6667, 0.0683], ["C", 0.0, 0.1667, 0.0683], ["Si", 0.1667, 0.5, 0.1095], ["Si", 0.3333, 0.8333, 0.1095], ["Si", 0.1667, 1.0, 0.1095], ["Si", 0.3333, 0.3333, 0.1095], ["Si", 0.5, 0.6667, 0.1095], ["Si", 0.5, 0.1667, 0.1095], ["Si", 0.6667, 0.5, 0.1095], ["Si", 0.8333, 0.8333, 0.1095], ["Si", 0.6667, 1.0, 0.1095], ["Si", 0.8333, 0.3333, 0.1095], ["Si", 0.0, 0.6667, 0.1095], ["Si", 0.0, 0.1667, 0.1095], ["C", 0.1667, 0.6667, 0.1232], ["C", 0.3333, 0.0, 0.1232], ["C", 0.1667, 0.1667, 0.1232], ["C", 0.3333, 0.5, 0.1232], ["C", 0.5, 0.8333, 0.1232], ["C", 0.5, 0.3333, 0.1232], ["C", 0.6667, 0.6667, 0.1232], ["C", 0.8333, 0.0, 0.1232], ["C", 0.6667, 0.1667, 0.1232], ["C", 0.8333, 0.5, 0.1232], ["C", 0.0, 0.8333, 0.1232], ["C", 0.0, 0.3333, 0.1232], ["Si", 0.1667, 0.6667, 0.1642], ["Si", 0.3333, 0.0, 0.1642], ["Si", 0.1667, 0.1667, 0.1642], ["Si", 0.3333, 0.5, 0.1642], ["Si", 0.5, 0.8333, 0.1642], ["Si", 0.5, 0.3333, 0.1642], ["Si", 0.6667, 0.6667, 0.1642], ["Si", 0.8333, 0.0, 0.1642], ["Si", 0.6667, 0.1667, 0.1642], ["Si", 0.8333, 0.5, 0.1642], ["Si", 0.0, 0.8333, 0.1642], ["Si", 0.0, 0.3333, 0.1642], ["C", 1.0, 0.5, 0.1778], ["C", 0.1667, 0.8333, 0.1778], ["C", 0.0, 0.0, 0.1778], ["C", 0.1667, 0.3333, 0.1778], ["C", 0.3333, 0.6667, 0.1778], ["C", 0.3333, 0.1667, 0.1778], ["C", 0.5, 0.5, 0.1778], ["C", 0.6667, 0.8333, 0.1778], ["C", 0.5, 1.0, 0.1778], ["C", 0.6667, 0.3333, 0.1778], ["C", 0.8333, 0.6667, 0.1778], ["C", 0.8333, 0.1667, 0.1778], ["Si", 1.0, 0.5, 0.219], ["Si", 0.1667, 0.8333, 0.219], ["Si", 0.0, 0.0, 0.219], ["Si", 0.1667, 0.3333, 0.219], ["Si", 0.3333, 0.6667, 0.219], ["Si", 0.3333, 0.1667, 0.219], ["Si", 0.5, 0.5, 0.219], ["Si", 0.6667, 0.8333, 0.219], ["Si", 0.5, 1.0, 0.219], ["Si", 0.6667, 0.3333, 0.219], ["Si", 0.8333, 0.6667, 0.219], ["Si", 0.8333, 0.1667, 0.219], ["C", 0.1667, 0.6667, 0.2327], ["C", 0.3333, 0.0, 0.2327], ["C", 0.1667, 0.1667, 0.2327], ["C", 0.3333, 0.5, 0.2327], ["C", 0.5, 0.8333, 0.2327], ["C", 0.5, 0.3333, 0.2327], ["C", 0.6667, 0.6667, 0.2327], ["C", 0.8333, 0.0, 0.2327], ["C", 0.6667, 0.1667, 0.2327], ["C", 0.8333, 0.5, 0.2327], ["C", 0.0, 0.8333, 0.2327], ["C", 0.0, 0.3333, 0.2327], ["H", 0.1667, 0.6667, 0.2559], ["H", 0.3333, 0.0, 0.2559], ["H", 0.1667, 0.1667, 0.2559], ["H", 0.3333, 0.5, 0.2559], ["H", 0.5, 0.8333, 0.2559], ["H", 0.5, 0.3333, 0.2559], ["H", 0.6667, 0.6667, 0.2559], ["H", 0.8333, 0.0, 0.2559], ["H", 0.6667, 0.1667, 0.2559], ["H", 0.8333, 0.5, 0.2559], ["H", 0.0, 0.8333, 0.2559], ["H", 0.0, 0.3333, 0.2559], ["La", 0.9655, 0.0485, 0.7324], ["O", 0.8333, 0.6731, 0.6321], ["O", 0.1901, 0.1039, 0.8313], ["La", 0.5808, 0.5778, 0.7961], ["O", 0.0871, 0.7271, 0.838], ["O", 0.5193, 0.1666, 0.7445], ["La", 0.991, 0.0601, 0.8677], ["La", 0.4305, 0.0883, 0.6613], ["O", 0.8889, 0.4321, 0.7498], ["La", 0.0128, 0.8684, 0.6654], ["O", 0.7442, 0.1727, 0.7838], ["O", 0.9072, 0.5828, 0.6867], ["O", 0.5302, 0.5007, 0.9653], ["O", 0.3254, 0.9092, 0.9072], ["O", 0.0971, 0.0895, 0.6912], ["O", 0.9025, 0.5257, 0.9017], ["O", 0.4813, 0.2913, 0.6882], ["O", 0.3244, 0.4711, 0.8336], ["O", 0.5012, 0.8183, 0.6828], ["O", 0.8124, 0.4186, 0.828], ["La", 0.8587, 0.6278, 0.8605], ["O", 0.7967, 0.8283, 0.7019], ["O", 0.6653, 0.3309, 0.634], ["O", 0.3315, 0.6692, 0.9619], ["O", 0.5925, 0.8093, 0.7951], ["La", 0.4383, 0.3474, 0.7352], ["La", 0.2523, 0.3091, 0.6683], ["La", 0.7461, 0.2298, 0.8633], ["O", 0.4931, 0.1596, 0.8495], ["La", 0.7, 0.4067, 0.9366], ["O", 0.014, 0.8728, 0.8964], ["La", 0.5905, 0.9688, 0.9295], ["O", 0.4937, 0.0158, 0.9663], ["O", 0.9803, 0.0024, 0.632], ["La", 0.1486, 0.5178, 0.8558], ["O", 0.3155, 0.9322, 0.7911], ["La", 0.5218, 0.1638, 0.7986], ["O", 0.2191, 0.216, 0.8953], ["La", 0.4171, 0.3341, 0.8631], ["O", 0.5519, 0.4328, 0.9047], ["O", 0.4389, 0.3239, 0.7887], ["La", 0.2206, 0.0504, 0.9309], ["O", 0.3364, 0.6638, 0.6301], ["La", 0.1296, 0.6752, 0.9301], ["O", 0.5261, 0.9963, 0.6308], ["La", 0.5987, 0.7797, 0.8561], ["La", 0.3361, 0.7165, 0.7954], ["O", 0.8365, 0.6536, 0.9637], ["O", 0.8162, 0.1595, 0.9645], ["O", 0.9882, 0.2874, 0.8685], ["O", 0.1975, 0.5255, 0.9045], ["La", 0.2165, 0.6928, 0.6672], ["La", 0.2895, 0.9255, 0.8601], ["Mg", 0.767, 0.0121, 0.8014], ["La", 0.9033, 0.3597, 0.6671], ["O", 0.8068, 0.1485, 0.7095], ["O", 0.8488, 0.0337, 0.9089], ["La", 0.6625, 0.5084, 0.6651], ["La", 0.2923, 0.9391, 0.7382], ["O", 0.9821, 0.4817, 0.9629], ["O", 0.3614, 0.1934, 0.9659], ["O", 0.2964, 0.728, 0.74], ["O", 0.3188, 0.1717, 0.632], ["O", 0.867, 0.8353, 0.8365], ["O", 0.3856, 0.5467, 0.7636], ["La", 0.8809, 0.6381, 0.7327], ["O", 0.6639, 0.8393, 0.9646], ["O", 0.8347, 0.1774, 0.632], ["O", 0.1721, 0.3381, 0.962], ["O", 0.1676, 0.8482, 0.9648], ["O", 0.741, 0.0246, 0.8439], ["O", 0.1847, 0.2704, 0.7439], ["Mg", 0.4874, 0.666, 0.6531], ["O", 0.4646, 0.5424, 0.6913], ["La", 0.3931, 0.5189, 0.9296], ["O", 0.6525, 0.5702, 0.746], ["La", 0.9786, 0.276, 0.9274], ["O", 0.6168, 0.5629, 0.8448], ["La", 0.0527, 0.8986, 0.8036], ["O", 0.4897, 0.5014, 0.6319], ["O", 0.0044, 0.9984, 0.9628], ["O", 0.1514, 0.3387, 0.6304], ["La", 0.7406, 0.9824, 0.6652], ["La", 0.8185, 0.8187, 0.9309], ["O", 0.5779, 0.7443, 0.9049], ["Mg", 0.8933, 0.3843, 0.7927], ["O", 0.7078, 0.2146, 0.9125], ["La", 0.1429, 0.4713, 0.7398], ["O", 0.1793, 0.8427, 0.6323], ["O", 0.0166, 0.5202, 0.6317], ["O", 0.1055, 0.4628, 0.7943], ["O", 0.1273, 0.4541, 0.6892], ["O", 0.0472, 0.8703, 0.7499], ["La", 0.5433, 0.7244, 0.7247], ["O", 0.3769, 0.7716, 0.8457], ["La", 0.1957, 0.2894, 0.7977], ["Mg", 0.7317, 0.218, 0.7417], ["O", 0.9616, 0.0584, 0.7857], ["O", 0.6546, 0.8092, 0.6307], ["O", 0.2383, 0.9013, 0.6896]]}, "structure_after_r2scan": {"lattice_angstrom": [[9.228, 5.328, 0.0], [-9.228, 5.328, 0.0], [0.0, 0.0, 45.995]], "sites_fractional": [["Si", 0.002, 0.5032, 0.5959], ["Si", 0.1684, 0.8351, 0.5963], ["Si", 0.9958, 0.0007, 0.5965], ["Si", 0.1622, 0.3339, 0.5951], ["Si", 0.3327, 0.6651, 0.5942], ["Si", 0.3289, 0.168, 0.5956], ["Si", 0.4961, 0.498, 0.5953], ["Si", 0.6638, 0.8273, 0.5949], ["Si", 0.5058, 0.9981, 0.5956], ["Si", 0.6662, 0.3311, 0.597], ["Si", 0.8321, 0.6663, 0.5964], ["Si", 0.8329, 0.1675, 0.5957], ["C", 0.1672, 0.6687, 0.582], ["C", 0.3362, 0.0019, 0.5833], ["C", 0.1629, 0.1662, 0.5821], ["C", 0.3312, 0.4982, 0.5814], ["C", 0.4998, 0.8311, 0.5814], ["C", 0.4994, 0.3324, 0.5829], ["C", 0.6652, 0.6631, 0.5818], ["C", 0.8297, 0.9986, 0.5825], ["C", 0.6672, 0.1673, 0.5822], ["C", 0.8324, 0.4994, 0.5831], ["C", 0.0001, 0.8342, 0.5831], ["C", 0.9974, 0.3344, 0.5818], ["Si", 0.1665, 0.667, 0.541], ["Si", 0.334, 0.0003, 0.5415], ["Si", 0.1657, 0.1663, 0.5412], ["Si", 0.333, 0.4995, 0.5408], ["Si", 0.5001, 0.8331, 0.5408], ["Si", 0.5002, 0.3332, 0.5414], ["Si", 0.6664, 0.6658, 0.541], ["Si", 0.8326, 0.9997, 0.5413], ["Si", 0.6669, 0.1671, 0.5412], ["Si", 0.8329, 0.4995, 0.5416], ["Si", 0.0, 0.8334, 0.5416], ["Si", 0.9992, 0.3335, 0.541], ["C", 0.1667, 0.5, 0.5275], ["C", 0.3333, 0.8333, 0.5275], ["C", 0.1667, 1.0, 0.5275], ["C", 0.3333, 0.3333, 0.5275], ["C", 0.5, 0.6667, 0.5275], ["C", 0.5, 0.1667, 0.5275], ["C", 0.6667, 0.5, 0.5275], ["C", 0.8333, 0.8333, 0.5275], ["C", 0.6667, 1.0, 0.5275], ["C", 0.8333, 0.3333, 0.5275], ["C", 0.0, 0.6667, 0.5275], ["C", 0.0, 0.1667, 0.5275], ["Si", 0.1667, 0.5, 0.4863], ["Si", 0.3333, 0.8333, 0.4863], ["Si", 0.1667, 1.0, 0.4863], ["Si", 0.3333, 0.3333, 0.4863], ["Si", 0.5, 0.6667, 0.4863], ["Si", 0.5, 0.1667, 0.4863], ["Si", 0.6667, 0.5, 0.4863], ["Si", 0.8333, 0.8333, 0.4863], ["Si", 0.6667, 1.0, 0.4863], ["Si", 0.8333, 0.3333, 0.4863], ["Si", 0.0, 0.6667, 0.4863], ["Si", 0.0, 0.1667, 0.4863], ["C", 0.1667, 0.6667, 0.4726], ["C", 0.3333, 0.0, 0.4726], ["C", 0.1667, 0.1667, 0.4726], ["C", 0.3333, 0.5, 0.4726], ["C", 0.5, 0.8333, 0.4726], ["C", 0.5, 0.3333, 0.4726], ["C", 0.6667, 0.6667, 0.4726], ["C", 0.8333, 0.0, 0.4726], ["C", 0.6667, 0.1667, 0.4726], ["C", 0.8333, 0.5, 0.4726], ["C", 0.0, 0.8333, 0.4726], ["C", 0.0, 0.3333, 0.4726], ["Si", 0.1667, 0.6667, 0.4316], ["Si", 0.3333, 0.0, 0.4316], ["Si", 0.1667, 0.1667, 0.4316], ["Si", 0.3333, 0.5, 0.4316], ["Si", 0.5, 0.8333, 0.4316], ["Si", 0.5, 0.3333, 0.4316], ["Si", 0.6667, 0.6667, 0.4316], ["Si", 0.8333, 0.0, 0.4316], ["Si", 0.6667, 0.1667, 0.4316], ["Si", 0.8333, 0.5, 0.4316], ["Si", 0.0, 0.8333, 0.4316], ["Si", 0.0, 0.3333, 0.4316], ["C", 1.0, 0.5, 0.418], ["C", 0.1667, 0.8333, 0.418], ["C", 0.0, 0.0, 0.418], ["C", 0.1667, 0.3333, 0.418], ["C", 0.3333, 0.6667, 0.418], ["C", 0.3333, 0.1667, 0.418], ["C", 0.5, 0.5, 0.418], ["C", 0.6667, 0.8333, 0.418], ["C", 0.5, 1.0, 0.418], ["C", 0.6667, 0.3333, 0.418], ["C", 0.8333, 0.6667, 0.418], ["C", 0.8333, 0.1667, 0.418], ["Si", 1.0, 0.5, 0.3768], ["Si", 0.1667, 0.8333, 0.3768], ["Si", 0.0, 0.0, 0.3768], ["Si", 0.1667, 0.3333, 0.3768], ["Si", 0.3333, 0.6667, 0.3768], ["Si", 0.3333, 0.1667, 0.3768], ["Si", 0.5, 0.5, 0.3768], ["Si", 0.6667, 0.8333, 0.3768], ["Si", 0.5, 1.0, 0.3768], ["Si", 0.6667, 0.3333, 0.3768], ["Si", 0.8333, 0.6667, 0.3768], ["Si", 0.8333, 0.1667, 0.3768], ["C", 0.1667, 0.6667, 0.3631], ["C", 0.3333, 0.0, 0.3631], ["C", 0.1667, 0.1667, 0.3631], ["C", 0.3333, 0.5, 0.3631], ["C", 0.5, 0.8333, 0.3631], ["C", 0.5, 0.3333, 0.3631], ["C", 0.6667, 0.6667, 0.3631], ["C", 0.8333, 0.0, 0.3631], ["C", 0.6667, 0.1667, 0.3631], ["C", 0.8333, 0.5, 0.3631], ["C", 0.0, 0.8333, 0.3631], ["C", 0.0, 0.3333, 0.3631], ["H", 0.1667, 0.6667, 0.3399], ["H", 0.3333, 0.0, 0.3399], ["H", 0.1667, 0.1667, 0.3399], ["H", 0.3333, 0.5, 0.3399], ["H", 0.5, 0.8333, 0.3399], ["H", 0.5, 0.3333, 0.3399], ["H", 0.6667, 0.6667, 0.3399], ["H", 0.8333, 0.0, 0.3399], ["H", 0.6667, 0.1667, 0.3399], ["H", 0.8333, 0.5, 0.3399], ["H", 0.0, 0.8333, 0.3399], ["H", 0.0, 0.3333, 0.3399], ["Si", 0.9984, 0.4931, 0.9985], ["Si", 0.1662, 0.835, 0.9999], ["Si", 0.0012, 1.0, 0.9984], ["Si", 0.1694, 0.333, 0.9981], ["Si", 0.3342, 0.6674, 0.9974], ["Si", 0.3366, 0.1692, 0.0004], ["Si", 0.5083, 0.5033, 0.0001], ["Si", 0.6667, 0.8353, 0.9998], ["Si", 0.4954, 0.0011, 0.0007], ["Si", 0.6662, 0.3312, 0.01], ["Si", 0.8347, 0.6665, 0.9993], ["Si", 0.8329, 0.1644, 0.9996], ["C", 0.1651, 0.6644, 0.012], ["C", 0.3314, 0.0007, 0.0144], ["C", 0.1677, 0.1669, 0.0128], ["C", 0.3367, 0.5009, 0.012], ["C", 0.4986, 0.8339, 0.013], ["C", 0.5013, 0.3347, 0.0152], ["C", 0.6704, 0.6697, 0.0137], ["C", 0.8349, 0.0002, 0.0133], ["C", 0.6669, 0.1648, 0.0147], ["C", 0.8347, 0.4992, 0.0136], ["C", 0.9993, 0.833, 0.0133], ["C", 0.0013, 0.3311, 0.0129], ["Si", 0.1668, 0.6659, 0.0537], ["Si", 0.332, 0.9994, 0.0548], ["Si", 0.166, 0.1661, 0.054], ["Si", 0.3338, 0.5007, 0.0537], ["Si", 0.4988, 0.8326, 0.0541], ["Si", 0.4991, 0.3334, 0.0561], ["Si", 0.6676, 0.6681, 0.0545], ["Si", 0.8344, 0.0001, 0.0542], ["Si", 0.6667, 0.1653, 0.056], ["Si", 0.8346, 0.5009, 0.0556], ["Si", 0.9995, 0.8338, 0.0542], ["Si", 0.0011, 0.3328, 0.0541], ["C", 0.1667, 0.5, 0.0683], ["C", 0.3333, 0.8333, 0.0683], ["C", 0.1667, 1.0, 0.0683], ["C", 0.3333, 0.3333, 0.0683], ["C", 0.5, 0.6667, 0.0683], ["C", 0.5, 0.1667, 0.0683], ["C", 0.6667, 0.5, 0.0683], ["C", 0.8333, 0.8333, 0.0683], ["C", 0.6667, 1.0, 0.0683], ["C", 0.8333, 0.3333, 0.0683], ["C", 0.0, 0.6667, 0.0683], ["C", 0.0, 0.1667, 0.0683], ["Si", 0.1667, 0.5, 0.1095], ["Si", 0.3333, 0.8333, 0.1095], ["Si", 0.1667, 1.0, 0.1095], ["Si", 0.3333, 0.3333, 0.1095], ["Si", 0.5, 0.6667, 0.1095], ["Si", 0.5, 0.1667, 0.1095], ["Si", 0.6667, 0.5, 0.1095], ["Si", 0.8333, 0.8333, 0.1095], ["Si", 0.6667, 1.0, 0.1095], ["Si", 0.8333, 0.3333, 0.1095], ["Si", 0.0, 0.6667, 0.1095], ["Si", 0.0, 0.1667, 0.1095], ["C", 0.1667, 0.6667, 0.1232], ["C", 0.3333, 0.0, 0.1232], ["C", 0.1667, 0.1667, 0.1232], ["C", 0.3333, 0.5, 0.1232], ["C", 0.5, 0.8333, 0.1232], ["C", 0.5, 0.3333, 0.1232], ["C", 0.6667, 0.6667, 0.1232], ["C", 0.8333, 0.0, 0.1232], ["C", 0.6667, 0.1667, 0.1232], ["C", 0.8333, 0.5, 0.1232], ["C", 0.0, 0.8333, 0.1232], ["C", 0.0, 0.3333, 0.1232], ["Si", 0.1667, 0.6667, 0.1642], ["Si", 0.3333, 0.0, 0.1642], ["Si", 0.1667, 0.1667, 0.1642], ["Si", 0.3333, 0.5, 0.1642], ["Si", 0.5, 0.8333, 0.1642], ["Si", 0.5, 0.3333, 0.1642], ["Si", 0.6667, 0.6667, 0.1642], ["Si", 0.8333, 0.0, 0.1642], ["Si", 0.6667, 0.1667, 0.1642], ["Si", 0.8333, 0.5, 0.1642], ["Si", 0.0, 0.8333, 0.1642], ["Si", 0.0, 0.3333, 0.1642], ["C", 1.0, 0.5, 0.1778], ["C", 0.1667, 0.8333, 0.1778], ["C", 0.0, 0.0, 0.1778], ["C", 0.1667, 0.3333, 0.1778], ["C", 0.3333, 0.6667, 0.1778], ["C", 0.3333, 0.1667, 0.1778], ["C", 0.5, 0.5, 0.1778], ["C", 0.6667, 0.8333, 0.1778], ["C", 0.5, 1.0, 0.1778], ["C", 0.6667, 0.3333, 0.1778], ["C", 0.8333, 0.6667, 0.1778], ["C", 0.8333, 0.1667, 0.1778], ["Si", 1.0, 0.5, 0.219], ["Si", 0.1667, 0.8333, 0.219], ["Si", 0.0, 0.0, 0.219], ["Si", 0.1667, 0.3333, 0.219], ["Si", 0.3333, 0.6667, 0.219], ["Si", 0.3333, 0.1667, 0.219], ["Si", 0.5, 0.5, 0.219], ["Si", 0.6667, 0.8333, 0.219], ["Si", 0.5, 1.0, 0.219], ["Si", 0.6667, 0.3333, 0.219], ["Si", 0.8333, 0.6667, 0.219], ["Si", 0.8333, 0.1667, 0.219], ["C", 0.1667, 0.6667, 0.2327], ["C", 0.3333, 0.0, 0.2327], ["C", 0.1667, 0.1667, 0.2327], ["C", 0.3333, 0.5, 0.2327], ["C", 0.5, 0.8333, 0.2327], ["C", 0.5, 0.3333, 0.2327], ["C", 0.6667, 0.6667, 0.2327], ["C", 0.8333, 0.0, 0.2327], ["C", 0.6667, 0.1667, 0.2327], ["C", 0.8333, 0.5, 0.2327], ["C", 0.0, 0.8333, 0.2327], ["C", 0.0, 0.3333, 0.2327], ["H", 0.1667, 0.6667, 0.2559], ["H", 0.3333, 0.0, 0.2559], ["H", 0.1667, 0.1667, 0.2559], ["H", 0.3333, 0.5, 0.2559], ["H", 0.5, 0.8333, 0.2559], ["H", 0.5, 0.3333, 0.2559], ["H", 0.6667, 0.6667, 0.2559], ["H", 0.8333, 0.0, 0.2559], ["H", 0.6667, 0.1667, 0.2559], ["H", 0.8333, 0.5, 0.2559], ["H", 0.0, 0.8333, 0.2559], ["H", 0.0, 0.3333, 0.2559], ["La", 0.9644, 0.0379, 0.7321], ["O", 0.8276, 0.6673, 0.632], ["O", 0.1891, 0.0933, 0.8319], ["La", 0.5773, 0.5685, 0.7963], ["O", 0.0871, 0.713, 0.8373], ["O", 0.5194, 0.1563, 0.7448], ["La", 0.9895, 0.046, 0.8672], ["La", 0.4101, 0.0693, 0.6605], ["O", 0.8889, 0.4204, 0.7503], ["La", 1.0, 0.8567, 0.6649], ["O", 0.7451, 0.1604, 0.7833], ["O", 0.8918, 0.566, 0.687], ["O", 0.5324, 0.4989, 0.9654], ["O", 0.3243, 0.9001, 0.9073], ["O", 0.0994, 0.0807, 0.6914], ["O", 0.8965, 0.5228, 0.9028], ["O", 0.4763, 0.2741, 0.6883], ["O", 0.3333, 0.4714, 0.8322], ["O", 0.491, 0.8069, 0.6833], ["O", 0.8087, 0.4024, 0.8279], ["La", 0.8578, 0.6144, 0.8596], ["O", 0.7892, 0.8271, 0.7011], ["O", 0.6654, 0.3266, 0.6334], ["O", 0.3322, 0.6667, 0.9616], ["O", 0.5897, 0.799, 0.7906], ["La", 0.4372, 0.337, 0.7353], ["La", 0.2479, 0.3001, 0.6675], ["La", 0.7468, 0.2123, 0.8629], ["O", 0.493, 0.1482, 0.8497], ["La", 0.7012, 0.399, 0.9361], ["O", 0.0119, 0.8647, 0.8963], ["La", 0.5844, 0.9585, 0.9301], ["O", 0.4965, 0.0217, 0.9661], ["O", 0.9838, 0.001, 0.632], ["La", 0.1514, 0.5086, 0.8555], ["O", 0.3171, 0.9249, 0.7907], ["La", 0.5254, 0.1551, 0.7984], ["O", 0.217, 0.2084, 0.8958], ["La", 0.417, 0.3224, 0.8631], ["O", 0.5504, 0.4203, 0.905], ["O", 0.4377, 0.3126, 0.7887], ["La", 0.2192, 0.0429, 0.9315], ["O", 0.3366, 0.6624, 0.6298], ["La", 0.1278, 0.6661, 0.9308], ["O", 0.5247, 0.9947, 0.6311], ["La", 0.5939, 0.7634, 0.8572], ["La", 0.3337, 0.706, 0.7949], ["O", 0.837, 0.6506, 0.964], ["O", 0.8151, 0.1586, 0.9647], ["O", 0.9925, 0.2747, 0.8641], ["O", 0.1889, 0.5096, 0.9048], ["La", 0.2107, 0.6806, 0.6666], ["La", 0.2893, 0.9152, 0.86], ["Mg", 0.7648, 0.9963, 0.8005], ["La", 0.8968, 0.35, 0.6664], ["O", 0.808, 0.1469, 0.7083], ["O", 0.8427, 0.0234, 0.9078], ["La", 0.6534, 0.4939, 0.6643], ["La", 0.2924, 0.9307, 0.7377], ["O", 0.9786, 0.4759, 0.9631], ["O", 0.3593, 0.1929, 0.9657], ["O", 0.284, 0.7132, 0.7411], ["O", 0.3191, 0.1725, 0.6314], ["O", 0.8639, 0.8186, 0.8345], ["O", 0.3813, 0.5315, 0.7626], ["La", 0.8833, 0.6236, 0.7335], ["O", 0.6653, 0.838, 0.9645], ["O", 0.8328, 0.171, 0.6317], ["O", 0.1706, 0.3351, 0.9624], ["O", 0.1663, 0.8438, 0.9646], ["O", 0.7343, 0.0055, 0.8429], ["O", 0.1825, 0.2562, 0.7444], ["Mg", 0.4857, 0.6606, 0.6527], ["O", 0.4611, 0.5303, 0.6916], ["La", 0.3872, 0.5046, 0.9305], ["O", 0.6546, 0.5598, 0.7463], ["La", 0.9791, 0.2621, 0.928], ["O", 0.6162, 0.5486, 0.8449], ["La", 0.0543, 0.8899, 0.8031], ["O", 0.4877, 0.4977, 0.6314], ["O", 0.0035, 0.9972, 0.9626], ["O", 0.1521, 0.3384, 0.6302], ["La", 0.7285, 0.9763, 0.6653], ["La", 0.8165, 0.8099, 0.9312], ["O", 0.5711, 0.7316, 0.9055], ["Mg", 0.8936, 0.3697, 0.7931], ["O", 0.7062, 0.2062, 0.9119], ["La", 0.1392, 0.4564, 0.7393], ["O", 0.1774, 0.8417, 0.6324], ["O", 0.0138, 0.5154, 0.6316], ["O", 0.1041, 0.4486, 0.794], ["O", 0.1235, 0.4457, 0.689], ["O", 0.0463, 0.8607, 0.7499], ["La", 0.5406, 0.713, 0.725], ["O", 0.3804, 0.7649, 0.8454], ["La", 0.1934, 0.2789, 0.798], ["Mg", 0.7314, 0.2091, 0.7415], ["O", 0.9626, 0.0475, 0.7855], ["O", 0.6536, 0.8076, 0.6306], ["O", 0.2209, 0.8798, 0.6902]]}, "definitions": "The barrier for holes is the channel's valence edge less the insulator's, and that for electrons is the insulator's conduction edge less the channel's. By our own rule, the glass's valence edge passes over one filled level for every 20 anions, which in oxides usually puts it 0.2 to 0.7 eV under the highest, and with nitrogen can put it further. Its conduction edge passes over up to as many empty levels that are spread over fewer than ten atoms.", "notes_on_the_results": {"caveats": ["Half or more of this design's stacks partly crystallised, so its mean barriers aren't those of a wholly amorphous insulator."]}, "run_times": ["r²SCAN and HSE06 on the channel's crystal (8 atoms): 8 s on 16 vCPUs (Intel Xeon).", "melt, quench and vibrations of the glass with PET-MAD, 6 runs (93 atoms): 1,306 to 1,490 s each on 4 vCPUs (AMD EPYC, Intel Xeon).", "r²SCAN relaxation of the glass in the DFT code, 6 runs (93 atoms): 139 to 777 s each on 16 vCPUs (AMD EPYC).", "levels of the glass in the DFT code, once with HSE06 and twice with dielectric-dependent PBE0, 6 runs (93 atoms): 249 to 1,548 s each on 16 vCPUs (AMD EPYC, Intel Xeon).", "melt and quench of the insulator on the channel with PET-MAD, 10 runs (268 atoms): 1,002 to 2,963 s each on 16 vCPUs (AMD EPYC).", "r²SCAN relaxation of the stack in the DFT code, 10 runs (364 atoms): 215 to 631 s each on 16 vCPUs (AMD EPYC, Intel Xeon)."]}